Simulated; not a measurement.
{"reaction": "[MoO₂F₃(OH)]²⁻ + e⁻ ⇌ [MoO₂F₃(OH)]³⁻", "what": "Reduction of Mo(VI) with 3 × fluoride, at a net charge of −2, to Mo(V), with no proton", "ligand": {"name": "fluoride", "as_a_neutral_molecule": "HF", "SMILES_without_its_movable_protons,_and_with_its_donors_numbered": "[F-:1]"}, "about": "An equilibrium in water at 25 °C and infinite dilution, of the sort that decides what wet etches, cleans and polishes dissolve and keep in solution. A complex here has one central atom, and is given in its lowest form found, with whatever number of bound waters that has. Ions and ligands are crossed to fill series, so many of these species would really precipitate, polymerise or react further, or form too slowly to be seen, and none of that is considered.", "series": ["Reduction of M(VI) with 3 × fluoride, at a net charge of −2, to M(V), with no proton", "Reduction of Mo(VI) with 3 × L, at a net charge of −2, to Mo(V), with no proton", "Reduction of Mo(VI) with n × fluoride, at a net charge of −2, to Mo(V), with no proton", "Reduction of Mo(VI) with 3 × fluoride, at a net charge of q, to Mo(V), with no proton"], "method": {"solvent": "There are two models of the water, both inside a continuum. The fuller one gives each solute 12 explicit outer waters, beyond any that are bound to its centre. The other has no outer waters. The continuum has no hydrogen bonds, and hydrates small or highly charged ions too weakly, so without outer waters a reaction that neutralises charge is often too favourable by many powers of ten.", "structures": "The learned potential OrbMol-v2, with a cheap continuum and corrections from DFT, searched the number of bound waters, the donors, the protons' places, the shape and the conformation. The lowest forms were then relaxed in B3LYP-D4 by PySCF, in C-PCM water with SMD's radii, with def2-SVP on H to F, def2-TZVP on heavier atoms (less the main groups' f functions), and diffuse functions on N, chalcogens and halogens. They were ranked by their free energy in ωB97M-V, the main method, less 8 kJ/mol for each bound water, which is our estimate of its gain from outer waters. The lowest was given outer waters, as were any close second and any likely form with one or two more bound waters, which may last only among outer ones. The lowest of those was then taken, by that method and the potential's vibrations, or by DFT's own where those were in doubt. It's used in every method. The model with no outer waters uses the form from which that cluster was begun, which needn't be its own lowest. Except under its clusters, a species is described below as it is with no outer waters.", "outer_waters": "The learned potential searched about 250 arrangements of the outer waters on that form, and B3LYP-D4 relaxed the whole of the likeliest cluster in which the solute keeps its protons and ligands. Its vibrations are from one-sided differences of DFT's forces, less the potential's estimate of their anharmonic error. A solute X has the chemical potential of X(H₂O)₁₂, less that of (H₂O)₁₂ at a twelfth of the liquid's concentration. One minimum so stands for the liquid's many arrangements. Bound waters may come off as it relaxes, which leaves more than 12 outer ones, and those further ones are subtracted at water's own chemical potential. The solute's conformation isn't searched again among the waters, so it may keep an inner hydrogen bond that they would really open. A free ligand, or an ion with only water's ligands, usually has the mean of two or three independent searches. Any CCSD(T) value with outer waters is ωB97M-V's, plus what CCSD(T) changes in the reaction without them, in which each proton is for this counted as H₃O⁺ less H₂O. There is none if a species has another form among the waters.", "free_energies": "All methods share the terms for nuclear motion: a rigid rotor with B3LYP-D4's unscaled harmonic vibrations, from differences of its forces, with Grimme's free-rotor entropy for modes under about 100 cm⁻¹. Small imaginary wavenumbers, which waters' nearly free turns often give, count as real. The terms include the spin's multiplicity and the symmetry number, which for a complex and its clusters is that of its donors on the nearest ideal polyhedron, halved if it's chiral and its ligand isn't. A linear complex has the whole molecule's, if that is larger. Other forms, conformers and orbital degeneracy aren't counted. Solutes are at 1 mol/L, and water is the pure liquid.", "stand_ins": "So it searched again, with a closed-shell element standing in for the centre, for the forms and outer waters of [MoO₂F₃(OH)]²⁻, and for the forms and outer waters of [MoO₂F₃(OH)]³⁻. DFT relaxed both results with the real element, and the second was taken if it was clearly lower or a new form.", "energies": "Final energies are single points by PySCF, in the def2-TZVPD basis with density fitting, in SMD's continuum of water at 25 °C, with SMD18's radii for Br and I and at least 2 Å for each metal. Elements past Kr have def2's scalar-relativistic core potentials, and there is no other relativity, no spin–orbit coupling and no counterpoise correction. The second continuum is C-PCM, with 1.2 times the van der Waals radii (1.32 Å for H, and at least 2.4 Å for metals) and no surface tensions. The values in a vacuum are on the same structures. There most ions with two or more negative charges don't bind their last electrons, which only the basis holds in. Open shells are unrestricted. Several fillings of the centre's open shell were tried where its levels lie close.", "water": "With outer waters, a water molecule's chemical potential is the step from (H₂O)₁₂ to (H₂O)₁₃, by the means of about 16 searches of each. Without them, it's that of one molecule in the continuum, at 55.34 mol/L.", "protons": "With outer waters, the proton's chemical potential is calculated, as the step from (H₂O)₁₂ to H⁺(H₂O)₁₂. Without them it isn't calculated: its hydration free energy is −1112.5 kJ/mol, which Tissandier and colleagues derived from measurements (as given by Kelly, Cramer and Truhlar, J. Phys. Chem. B 111, 408).", "electrons": "The electron is at the standard hydrogen electrode, with H₂ gas at 1 bar calculated in the same method.", "properties": "Charges, spins and Wiberg's bond orders are of ωB97M-V's orbitals in SMD, in intrinsic atomic orbitals that are built on the free atoms' Hartree–Fock orbitals. The frontier levels are that calculation's too, where the lowest empty one is often a diffuse state, and the dipole is about the centre of mass.", "tests": "Of 464 species that were searched again with twice the starts, 13 came out over 14 kJ/mol lower with outer waters, which is 2.5 powers of ten in a constant, and 13 as much higher. The largest fall was 25 kJ/mol. Of 925 searches of outer waters on ions that had several, 1 ended over 25 kJ/mol above their middle one, or the lower of two. Such a stray is left out, but wouldn't be noticed in a complex with a ligand, which nearly always has only one. In 189 reactions with no outer waters, ωB97M-V/def2-QZVPPD was 2.9 kJ/mol from the main method on average (4.2% of their free energies' mean size). In 189 reactions with no outer waters, ωB97M-V by Psi4 was 0.9 kJ/mol from the main method on average (1.3% of their free energies' mean size).", "runs": "The runs below include those on rival forms, whose warnings needn't apply to the forms that are used."}, "results": [{"model": "with 12 outer waters", "equation": "[MoO₂F₃(OH)]²⁻ + e⁻ ⇌ [MoO₂F₃(OH)]³⁻", "known_error": "Against 76 potentials that were measured, or follow from measured constants, ωB97M-V's values with 12 outer waters were 0.20 V off on average (34% of their mean size), with a mean error of +0.12. The other methods' average misses were: PBE0-D3(BJ) 0.19, r²SCAN-D4 0.31, CCSD(T) 0.08 (on 12). Between like-charged cases that differ only in the ion or the ligand, the 104 changes were off by 35% of their measured mean size, and 96% of the 83 of 0.2 V or more had the right sign. Within one oxidation state, the 46 changes were off by 14% of their measured mean size, and 100% of the 35 of 0.2 V or more had the right sign. The check of ωB97M-V, whose marks were 0.3 V, 50% and 85%, was passed. Too few have this case's charges or this ion or this ligand to give an error for those.", "scatter": "Independent searches of one solute's outer waters scatter by about 6 kJ/mol, which here is a standard deviation of about 0.08 in the value.", "standard potential against the hydrogen electrode, in V": {"ωB97M-V": -0.47, "PBE0-D3(BJ)": -0.53, "r²SCAN-D4": -0.8}, "agreement": "The 3 methods agree in sign, and span 0.33, or 70% of ωB97M-V's value. They share the structures and the model of the water, whose errors aren't in that spread."}, {"model": "with no outer waters", "equation": "[MoO₂F₃(OH)]²⁻ + e⁻ ⇌ [MoO₂F₃(OH)]³⁻", "known_error": "Against 76 potentials that were measured, or follow from measured constants, ωB97M-V's values with no outer waters were 0.47 V off on average (83% of their mean size), with a mean error of +0.43. The other methods' average misses were: PBE0-D3(BJ) 0.36, r²SCAN-D4 0.27, LC-ωPBE-D3(BJ) 0.44, CCSD(T) 0.29 (on 12). Between like-charged cases that differ only in the ion or the ligand, the 104 changes were off by 29% of their measured mean size, and 99% of the 83 of 0.2 V or more had the right sign. Within one oxidation state, the 46 changes were off by 18% of their measured mean size, and 100% of the 35 of 0.2 V or more had the right sign. The check of ωB97M-V, whose marks were 0.3 V, 50% and 85%, was missed. Too few have this case's charges or this ion or this ligand to give an error for those.", "standard potential against the hydrogen electrode, in V": {"ωB97M-V": -1.08, "PBE0-D3(BJ)": -1.39, "r²SCAN-D4": -1.68, "LC-ωPBE-D3(BJ)": -1.2}, "agreement": "The 4 methods agree in sign, and span 0.60, or 56% of ωB97M-V's value. They share the structures and the model of the water, whose errors aren't in that spread.", "in_another_continuum": {"ωB97M-V in C-PCM": -1.48}}], "free_energy's_parts_kJ_per_mol, with H₂ as the reductant": {"ωB97M-V energy in a vacuum": 2298.5, "ωB97M-V SMD solvation": -1056.8, "the protons' cited hydration": -1112.5, "B3LYP-D4 nuclear motion, with spin and symmetry": -24.5, "total with no outer waters": 104.7, "ωB97M-V change to the model with outer waters": -59.3, "total with 12 outer waters": 45.3}, "second_search": {"about": "The species were searched again, with twice the starts and other random numbers, and their outer waters once more. The record's other values are the first search's.", "equation": "[MoO₂F₃(OH)]²⁻ + e⁻ ⇌ [MoO₂F₃(OH)]³⁻", "ωB97M-V's standard potential against the hydrogen electrode, in V": {"with 12 outer waters": -0.39, "with no outer waters": -1.08}, "ωB97M-V_free_energy_above_the_first_search's_form_with_no_outer_waters_kJ_per_mol": {"[MoO₂F₃(OH)]²⁻": 0.3, "[MoO₂F₃(OH)]³⁻": 0.1}}, "species": [{"species": "[MoO₂F₃(OH)]²⁻", "spin": "singlet", "coordination_number": 6, "shape": "distorted octahedral", "opposite_each_other": ["F and O", "F and O", "F and OH"], "bonds_to_the_centre": [{"donor": "F", "B3LYP-D4_lengths_Å": [1.977, 2.074, 2.075], "ωB97M-V_bond_orders": [0.48, 0.35, 0.35]}, {"donor": "O", "B3LYP-D4_lengths_Å": [1.722, 1.727], "ωB97M-V_bond_orders": [1.68, 1.63]}, {"donor": "OH", "B3LYP-D4_lengths_Å": [1.963], "ωB97M-V_bond_orders": [0.68]}], "ωB97M-V_charges_e": {"Mo": 1.98, "F, on average": -0.7, "O, on average": -0.69, "OH": -0.49}, "most_positive_proton": {"on": "O", "ωB97M-V_charge_e": 0.391, "B3LYP-D4_bond_length_Å": 0.97}, "ωB97M-V_levels_eV": {"highest filled": -10.272, "lowest empty": 0.386}, "ωB97M-V_dipole_D": 2.6, "ωB97M-V_SMD_solvation_energy_kJ_per_mol": -877.3, "B3LYP-D4_zero_point_energy_kJ_per_mol": 63.7, "symmetry_number": 1, "searched": {"relaxations by the learned potential": 704, "constitutions ranked by DFT": 18, "forms that DFT began to relax": 18}, "B3LYP-D4_harmonic_wavenumbers_cm⁻¹": "135 154 176 239 248 265 278 296 344 368 376 394 485 557 755 862 936 3782", "B3LYP-D4_atoms_Å": "Mo 0.000 0.000 0.000; F 0.048 -0.685 1.853; F -1.915 0.632 0.488; F -1.068 -1.764 -0.223; O 1.408 -0.793 -0.593; O -0.617 0.474 -1.802; O 0.618 1.530 0.509; H -1.460 0.954 -1.772", "its_clusters_with_outer_waters": [{"hydrogen_bonds_given_to_the_outer_waters": 1, "hydrogen_bonds_taken_from_them": 8, "ωB97M-V_charge_on_them_e": -0.41, "B3LYP-D4_bonds_to_the_centre_Å": {"F": [1.945, 2.114, 2.141], "O": [1.702, 1.728], "OH": [1.953]}, "ωB97M-V_chemical_potential_less_that_with_no_outer_waters_kJ_per_mol": -20.3}], "the_first_cluster's_B3LYP-D4_atoms_Å": "Mo 0.000 0.000 0.000; F 1.323 -0.343 1.384; F -1.304 -0.316 1.669; F -0.092 -2.110 0.091; O 1.021 -0.143 -1.354; O -1.671 -0.137 -1.000; O -0.025 1.703 0.289; H -2.498 0.011 -0.493; O 0.424 -1.449 -4.261; H 0.177 -1.850 -5.107; H 0.198 -2.131 -3.584; O -2.896 -2.266 -2.373; H -2.465 -1.463 -2.009; H -3.390 -2.615 -1.593; O 0.458 2.842 2.809; H 0.063 2.117 3.348; H 0.273 2.561 1.888; O -0.366 -3.301 -2.313; H -0.131 -2.868 -1.460; H -1.318 -3.050 -2.417; O -1.178 0.766 -3.589; H -0.595 0.027 -3.880; H -1.476 0.481 -2.697; O -4.097 -2.995 0.032; H -4.103 -2.077 0.378; H -3.285 -3.399 0.426; O 3.192 2.625 3.038; H 3.479 3.398 3.546; H 2.209 2.720 2.973; O -1.724 -4.032 0.998; H -1.131 -3.284 0.751; H -1.493 -4.728 0.343; O -3.787 -0.313 0.850; H -4.368 0.351 1.249; H -2.949 -0.299 1.372; O 0.101 2.971 -2.375; H 0.110 2.663 -1.450; H -0.291 2.215 -2.868; O -0.666 0.631 4.061; H -0.942 0.231 3.200; H -1.492 0.812 4.532; O -0.903 -5.745 -1.094; H -0.677 -4.943 -1.626; H -1.641 -6.157 -1.568"}, {"species": "[MoO₂F₃(OH)]³⁻", "spin": "doublet", "spins_tried": ["doublet"], "ωB97M-V_⟨S²⟩": 0.753, "coordination_number": 6, "shape": "distorted octahedral", "opposite_each_other": ["F and O", "F and O", "F and OH"], "bonds_to_the_centre": [{"donor": "F", "B3LYP-D4_lengths_Å": [2.076, 2.125, 2.144], "ωB97M-V_bond_orders": [0.37, 0.32, 0.3]}, {"donor": "O", "B3LYP-D4_lengths_Å": [1.763, 1.795], "ωB97M-V_bond_orders": [1.5, 1.39]}, {"donor": "OH", "B3LYP-D4_lengths_Å": [2.048], "ωB97M-V_bond_orders": [0.54]}], "ωB97M-V_charges_e": {"Mo": 1.78, "F, on average": -0.76, "O, on average": -0.93, "OH": -0.63}, "ωB97M-V_spin_on_the_centre": 0.84, "most_positive_proton": {"on": "O", "ωB97M-V_charge_e": 0.364, "B3LYP-D4_bond_length_Å": 0.969}, "ωB97M-V_levels_eV": {"highest filled": -6.51, "lowest empty": 1.129}, "ωB97M-V_dipole_D": 2.5, "ωB97M-V_SMD_solvation_energy_kJ_per_mol": -1934.0, "B3LYP-D4_zero_point_energy_kJ_per_mol": 58.8, "symmetry_number": 1, "searched": {"relaxations by the learned potential": 352, "constitutions ranked by DFT": 6, "forms that DFT began to relax": 19}, "B3LYP-D4_harmonic_wavenumbers_cm⁻¹": "119 149 186 193 236 251 267 279 298 314 328 359 387 461 633 753 844 3782", "B3LYP-D4_atoms_Å": "Mo 0.000 0.000 0.000; F 0.495 -1.810 0.997; F 0.946 0.658 1.808; F -1.808 -0.170 1.008; O -0.320 1.700 -0.341; O 1.875 -0.021 -0.823; O -0.631 -1.002 -1.348; H 2.527 0.116 -0.119", "its_clusters_with_outer_waters": [{"hydrogen_bonds_given_to_the_outer_waters": 0, "hydrogen_bonds_taken_from_them": 12, "ωB97M-V_charge_on_them_e": -0.84, "B3LYP-D4_bonds_to_the_centre_Å": {"F": [2.078, 2.082, 2.163], "O": [1.766, 1.791], "OH": [2.027]}, "ωB97M-V_chemical_potential_less_that_with_no_outer_waters_kJ_per_mol": -86.7}], "the_first_cluster's_B3LYP-D4_atoms_Å": "Mo 0.000 0.000 0.000; F 0.479 -1.608 1.226; F 1.204 0.893 1.559; F -1.709 0.055 1.189; O -0.336 1.658 -0.506; O 1.751 -0.192 -1.004; O -0.778 -1.138 -1.144; H 2.504 0.112 -0.473; O -3.916 0.457 -0.388; H -3.884 -0.436 -0.794; H -3.166 0.422 0.246; O 2.739 2.851 0.449; H 2.349 2.998 -0.436; H 2.165 2.163 0.855; O -2.494 2.059 -2.192; H -1.683 2.037 -1.635; H -3.121 1.525 -1.651; O 2.738 -2.946 0.969; H 2.841 -2.943 -0.007; H 1.856 -2.519 1.098; O -3.227 -2.137 -1.199; H -2.279 -1.813 -1.229; H -3.363 -2.650 -2.008; O 2.604 -2.595 -1.838; H 2.271 -1.688 -1.593; H 3.425 -2.436 -2.327; O 1.570 0.818 -3.521; H 1.722 0.427 -2.623; H 0.624 0.603 -3.690; O 3.567 -0.382 1.949; H 3.405 -1.287 1.608; H 2.697 0.067 1.847; O 1.290 3.208 -2.035; H 0.616 2.759 -1.472; H 1.499 2.504 -2.689; O -1.325 3.727 0.977; H -0.955 2.976 0.454; H -2.115 3.992 0.484; O -1.145 0.008 -3.620; H -1.681 0.767 -3.300; H -0.990 -0.499 -2.785; O -2.994 -2.309 1.636; H -2.493 -1.466 1.582; H -3.206 -2.485 0.698"}], "run_times": ["a search by a learned potential (OrbMol-v2, with a cheap continuum), with single points by B3LYP-D4 in C-PCM water in PySCF, 2 runs (3 to 11 atoms): 18 to 82 s each on 8 vCPUs (AMD EPYC).", "relaxation of the likeliest forms by B3LYP-D4 in C-PCM water, in PySCF, 3 runs (3 to 8 atoms): 17 to 240 s each on 4 vCPUs (AMD EPYC, Intel Xeon).", "a search by a learned potential (OrbMol-v2, with a cheap continuum), with single points and forces by B3LYP-D4 in C-PCM water in PySCF, 2 runs (11 atoms): 119 to 204 s each on 8 vCPUs (AMD EPYC, Intel Xeon).", "a search by a learned potential (OrbMol-v2, with a cheap continuum and a closed-shell stand-in for the centre), with single points by B3LYP-D4 in C-PCM water in PySCF (11 atoms): 81 s on 8 vCPUs (AMD EPYC).", "a search by a learned potential (OrbMol-v2, with a cheap continuum and a closed-shell stand-in for the centre), with single points and forces by B3LYP-D4 in C-PCM water in PySCF, 2 runs (11 atoms): 97 to 262 s each on 8 vCPUs (AMD EPYC, Intel Xeon).", "relaxation of the likeliest forms by B3LYP-D4 in C-PCM water, in PySCF, 7 runs (11 atoms): 195 to 529 s each on 8 vCPUs (AMD EPYC).", "vibrations by B3LYP-D4 in C-PCM water, in PySCF, 6 runs (2 to 8 atoms): 5 to 236 s each on 4 vCPUs (AMD EPYC, Intel Xeon).", "def2-TZVPD single points in PySCF, in four functionals in SMD water, and in ωB97M-V also in C-PCM and a vacuum, 9 runs (2 to 8 atoms): 5 to 302 s each on 4 vCPUs (AMD EPYC).", "a search for forms with more bound waters by a learned potential (OrbMol-v2, with a cheap continuum), with single points by B3LYP-D4 in C-PCM water in PySCF, 2 runs (11 atoms): 33 to 41 s each on 8 vCPUs (AMD EPYC).", "a search of outer waters by a learned potential (OrbMol-v2, with a cheap continuum), 4 runs (44 atoms): 646 to 1,034 s each on 32 vCPUs (AMD EPYC).", "relaxation with outer waters by B3LYP-D4 in C-PCM water, in PySCF, 8 runs (44 atoms): 966 to 4,040 s each on 16 vCPUs (AMD EPYC, Intel Xeon).", "a search of outer waters by a learned potential (OrbMol-v2, with a cheap continuum), with a closed-shell stand-in for the centre, 4 runs (44 atoms): 551 to 1,035 s each on 32 vCPUs (AMD EPYC, Intel Xeon).", "vibrations with outer waters by B3LYP-D4 in C-PCM water, in PySCF, 6 runs (44 atoms): 1,525 to 2,536 s each on 32 vCPUs (AMD EPYC, Intel Xeon).", "def2-TZVPD single points in PySCF, in three functionals in SMD water, 4 runs (44 atoms): 835 to 1,062 s each on 16 vCPUs (AMD EPYC, Intel Xeon).", "a search by a learned potential (OrbMol-v2, with a cheap continuum), with single points and forces by B3LYP-D4 in C-PCM water in PySCF, 2 runs (11 atoms): 112 to 160 s each on 16 vCPUs (AMD EPYC).", "a search by a learned potential (OrbMol-v2, with a cheap continuum and a closed-shell stand-in for the centre), with single points and forces by B3LYP-D4 in C-PCM water in PySCF, 2 runs (11 atoms): 184 to 190 s each on 16 vCPUs (AMD EPYC).", "relaxation by B3LYP-D4 in C-PCM water, in PySCF (2 atoms): 17 s on 4 vCPUs (AMD EPYC)."]}